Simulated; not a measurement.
{"formula": "Sc4Ni3Ga16", "space_group": "P4/mmm", "property": "Bader charges", "method": {"name": "r²SCAN, with Bader's analysis of the density", "program": "our DFT code", "known_error": "In our tests on over 100 crystals, our DFT code's and VASP's mean charges of an element differed by 0.01 e in the median, and by about 0.3 e at most, in perchlorates, where our DFT code's match a calculation with all the electrons."}, "notes": ["Sites are numbered by element in the order of the structure's list, and are given only where an element's atoms differ by 0.05 e or more.", "A Bader charge is not an oxidation state: in a salt it's usually smaller, and in an alloy it also counts how the atoms share the space.", "Our own script averages the atoms' charges, and gives any maximum of the density on a bond between two like atoms of a non-metal or metalloid to those atoms.", "Electrons between the atoms, as in an electride, count as an atom's unless the density has a maximum there."], "structure": {"cell": {"a": 5.89, "c": 10.624}, "sites": [["Sc", "4i", 0, 0.5, 0.1917], ["Ni", "1a", 0, 0, 0], ["Ni", "2e", 0, 0.5, 0.5], ["Ga", "2g", 0, 0, 0.2229], ["Ga", "2h", 0.5, 0.5, 0.198], ["Ga", "4j", 0.2811, 0.2811, 0], ["Ga", "8r", 0.2541, 0.2541, 0.3776]], "relaxed_in": "r²SCAN", "starting_structure": "a calculated one from the Alexandria database"}, "values": {"mean_charges_e": {"Sc": 1.45, "Ni": -0.57, "Ga": -0.26}, "charges_of_unlike_sites_e": {"Ga1": -0.4, "Ga2": -0.45, "Ga3": -0.41, "Ga4": -0.09}, "mean_basin_volumes_Å3": {"Sc": 11.4, "Ni": 14.0, "Ga": 17.5}}, "ground_state": {"method": "r²SCAN", "program": "our DFT code", "energy_above_hull_meV_per_atom": 8, "magnetic_order": "none"}, "run_times": {"this_property": ["Our DFT code, r²SCAN single point with Bader charges (23 atoms, 294 k-points): 51 s on 16 vCPUs (Intel Xeon)."]}}